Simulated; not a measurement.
{"title": "Cl* + H* → HCl(g), at two top atoms that face each other across a trough (Ga–Cl and P–H) on GaP(110)", "sort": "recombinative desorption", "process": "epitaxy on GaP from the vapour, or its doping, pretreatment or contamination", "equation": "Cl* + H* → HCl(g)", "surface": "GaP(110): unreconstructed, and the face of cleavage rather than the usual one of growth. It is clean but for the reacting site. The site is two top atoms that face each other across a trough (Ga and P), of which the first bears Cl and the second H. In the equation, * marks a group on the surface.", "series": [{"series": "recombinative desorption, as the reaction changes (crystal: GaP; face: (110); cover of the other sites: none; site: two top atoms that face each other across a trough)", "what_changes": "the reaction", "here": "Cl* + H* → HCl(g), at two top atoms that face each other across a trough (Ga–Cl and P–H)"}, {"series": "recombinative desorption, as the crystal changes (reaction: Cl* + H* → HCl(g); face: (110); cover of the other sites: none; site: two top atoms that face each other across a trough)", "what_changes": "the crystal", "here": "GaP, at two top atoms that face each other across a trough (Ga–Cl and P–H)"}, {"series": "recombinative desorption, as the site changes (reaction: Cl* + H* → HCl(g); crystal: GaP; face: (110); cover of the other sites: none)", "what_changes": "the site", "here": "at two top atoms that face each other across a trough (Ga–Cl and P–H)"}], "method": {"slab": "The slab has 5 atomic layers, and was built at the bulk's r²SCAN+rVV10 lattice constants. Its lowest layer is held, as is the underside's ending of H. The top's reconstruction and cover were chosen, and weren't tested against others. For this record DFT relaxed all but the 24 held atoms of the slab's 74 (Ga₃₀P₃₀H₁₃Cl), in a periodic cell of 11.53 by 10.87 Å at 90° (1.25 nm²) that is 25 Å high. Any DFT that went into making the slab beforehand, as for its lattice constants, was done in our DFT code, another plane-wave PAW code.", "dft": "Plane-wave PAW DFT in VASP 6.6.1, with a cutoff of 500 eV, a 2×2 mesh of k-points shifted from Γ by 0.5 and 0.5 of a step, Gaussian smearing of 0.02 eV and a dipole correction. Each gas is one molecule in a box, at the same cutoff. The PAW datasets are VASP's Cl_h, Ga_d, H_GW and P_h, whose projectors are applied in real space on slabs. Structures were converged on r²SCAN+rVV10's own forces, to 0.03 eV/Å unless a doubt says otherwise, by our optimiser, in which a learned potential only chooses the next point. Each energy is then a single point from a fresh start, with its total moment held at a whole number. Where a closed shell on a slab had orbitals that polarise easily, or a narrow gap, a start with opposed moments was tried too, and a triplet if that won, if the gap was narrow or, in r²SCAN+rVV10, if one atom had filled and empty levels close together. A molecule with a small gap was tried at other total moments. Other methods began from r²SCAN+rVV10's moments, and on a slab kept an open shell's total. The lowest state is given, and that search can miss a lower one. The values in HSE06-D3(BJ), rev-vdW-DF2 and RPBE are such single points on r²SCAN+rVV10's structures, and not those methods' own minima or saddles. RPBE has no dispersion term, so can put a state that dispersion binds, as it does a large adsorbed molecule, far too high. Short launches in RPBE start each run, seed its spins, and print the charges of r²SCAN+rVV10's orbitals, which they then hold still. Their energies and forces, of which VASP can warn, aren't used.", "search": "Paths were searched with the potential PET-MAD (PET-MAD-S 1.6, learned from r²SCAN without spin), with D3(BJ) added. From 1 choice of reacting atoms it relaxed 95 poses with the bonds half made, tried to climb from 1 of them to saddles, and drove the bonds from 10 other starts, and found 10 paths, repeats included. One of the lowest paths was then tried in DFT. Each saddle has a negative curvature in DFT, and was followed down on both sides. A lower path, or another reaction altogether, may exist.", "zero_point_terms": "They are harmonic, from the vibrations of 10 atoms at and around the reacting bonds, with all the others held. Each is for r²SCAN+rVV10's own states, and needn't suit a method whose value is between others. DFT's are from central differences of 0.03 Å, which soften the turning of an X–H, so that a free H₂'s or HF's reads up to about 200i cm⁻¹. "}, "known_errors": ["This sort of step missed our check against measurements. Against 6 measured barriers to the desorption of H₂ from Si, Ge and diamond, and of HCl and HBr from Ge, with zero-point terms added and the lowest of our mechanisms for each, r²SCAN+rVV10 was off by 0.33 eV on average (15% of their mean size), and too high in 4. On the same structures the error was 0.34 eV (15%) in HSE06-D3(BJ), 0.43 eV (19%) in rev-vdW-DF2, 0.49 eV (21%) in RPBE. Of 8 differences over 0.3 eV between those cases, r²SCAN+rVV10 had the right sign in 8, and was off by 0.63 eV (39%) on average. Most of the references rest on desorption peaks with an assumed prefactor, and are uncertain by about 15%. The largest misses, on diamond, are each for one mechanism. These checks, and any counts of repeated searches, are from calculations in our DFT code, another code. On our DFT code's structures for 81 cases, VASP's barriers and energies differed from that code's by a mean 0.016 eV in r²SCAN+rVV10 (1.4% of their mean size), by 0.009 eV or less in HSE06-D3(BJ) and RPBE (under 1%), and by 0.031 eV in rev-vdW-DF2 (3%). In the 38 quickest of 64 cases that were repeated whole, r²SCAN+rVV10's values differed by a median 0.013 eV (1%). But three of those searches ended with another path or site, and had values up to fourfold, or 1.5 eV, apart.", "In 94 random steps of this kind, a second search with two to four times the tries found a path more than 0.1 eV lower, or one with no barrier, in 6, where barriers averaged 1.0 eV. Six slower ones hadn't ended, and neither search can find a mechanism that wasn't among its routes.", "In our DFT code, a finer k-mesh moved barriers and reaction energies by under 0.01 eV on average (under 1%), and by 0.17 eV at most.", "Energies are electronic ones, extrapolated to no smearing, with no zero-point, thermal or entropy terms and no spin–orbit coupling. They hold for this slab and coverage, and the slab's size wasn't varied for this case."], "doubts": ["Some of these results are doubtful; see the notes after them."], "reacting_bonds": {"site_and_mechanism": "the two groups join and leave", "bonds_to_form": ["Cl74–H73"], "bonds_to_break": ["P8–H73"], "bonds_free_to_break_or_stay": ["Ga5–Cl74"]}, "outcome": "One saddle was found on the path. The path's largest rise is from the surface before the step to the products apart.", "values": [{"quantity": "barrier", "definition": "The energy of the saddle less that of the surface before the step.", "eV": {"r²SCAN+rVV10": 1.04, "HSE06-D3(BJ)": 1.03, "rev-vdW-DF2": 0.97, "RPBE": 0.87}, "agreement": "The slab's 3 methods with dispersion span 0.07 eV, or 7% of r²SCAN+rVV10's value.", "zero_point_term_to_add_eV": {"r²SCAN+rVV10": -0.04}}, {"quantity": "reverse barrier", "definition": "The energy of the saddle less that of the path's end.", "eV": {"r²SCAN+rVV10": 0.01, "HSE06-D3(BJ)": 0.01, "rev-vdW-DF2": 0.02, "RPBE": 0.03}, "agreement": "The slab's 3 methods with dispersion span 0.01 eV.", "zero_point_term_to_add_eV": {"r²SCAN+rVV10": 0.0}}, {"quantity": "largest rise", "definition": "Each method's own largest rise from one state to a later one, between the reactants and the products, among the states that it calculated. In r²SCAN+rVV10 it's from the surface before the step to the products apart.", "eV": {"r²SCAN+rVV10": 1.39, "HSE06-D3(BJ)": 1.41, "rev-vdW-DF2": 1.27, "RPBE": 0.87}, "agreement": "The slab's 3 methods with dispersion span 0.14 eV, or 10% of r²SCAN+rVV10's value.", "zero_point_term_to_add_eV": {"r²SCAN+rVV10": -0.07}}, {"quantity": "reaction energy", "definition": "The energy of the products apart less that of the surface before the step. It's negative where the step releases energy. The surface after is the lowest of 2 relaxed forms.", "eV": {"r²SCAN+rVV10": 1.39, "HSE06-D3(BJ)": 1.41, "rev-vdW-DF2": 1.27, "RPBE": 0.78}, "agreement": "The slab's 3 methods with dispersion agree on the sign, and span 0.14 eV, or 10% of r²SCAN+rVV10's value. RPBE, without dispersion, has the same sign as r²SCAN+rVV10.", "zero_point_term_to_add_eV": {"r²SCAN+rVV10": -0.07}}, {"quantity": "reaction energy before anything leaves", "definition": "The energy of the path's end less that of the surface before the step.", "eV": {"r²SCAN+rVV10": 1.02, "HSE06-D3(BJ)": 1.02, "rev-vdW-DF2": 0.95, "RPBE": 0.84}, "agreement": "The slab's 3 methods with dispersion agree on the sign, and span 0.07 eV, or 7% of r²SCAN+rVV10's value. RPBE, without dispersion, has the same sign as r²SCAN+rVV10.", "zero_point_term_to_add_eV": {"r²SCAN+rVV10": -0.03}}, {"quantity": "desorption energy of what leaves", "definition": "The energy of the products apart less that of the path's end. It includes the surface's relaxation afterwards, and no barrier to it was searched for.", "eV": {"r²SCAN+rVV10": 0.37, "HSE06-D3(BJ)": 0.39, "rev-vdW-DF2": 0.31, "RPBE": -0.06}, "agreement": "The slab's 3 methods with dispersion agree on the sign, and span 0.08 eV, or 22% of r²SCAN+rVV10's value. RPBE, without dispersion, has the opposite sign to r²SCAN+rVV10.", "zero_point_term_to_add_eV": {"r²SCAN+rVV10": -0.04}}], "rate_constants": {"about": "log₁₀ of rates in s⁻¹ over one saddle at one site, by harmonic transition-state theory. Each takes its method's energies, and r²SCAN+rVV10's quantum vibrations of the atoms that the zero-point terms cover, with those under 50 cm⁻¹ raised to that. The spread is that of the methods with dispersion. It isn't the whole error, since tunnelling, other paths, anharmonic motion and the other atoms' entropy are left out. None is given where a barrier is too low for the theory, or from a molecule that the method binds by under 3kT. They haven't been checked against measurements, and aren't rates of growth or etching.", "tables": [{"of": "From the surface before the step over the saddle. The products lie above this saddle, so the whole step can be far slower.", "rates": [{"celsius": 400, "log10_per_second": {"r²SCAN+rVV10": 6.1, "HSE06-D3(BJ)": 6.1, "rev-vdW-DF2": 6.6, "RPBE": 7.3}, "spread_in_decades": 0.5}, {"celsius": 550, "log10_per_second": {"r²SCAN+rVV10": 7.5, "HSE06-D3(BJ)": 7.6, "rev-vdW-DF2": 7.9, "RPBE": 8.5}, "spread_in_decades": 0.4}, {"celsius": 700, "log10_per_second": {"r²SCAN+rVV10": 8.5, "HSE06-D3(BJ)": 8.5, "rev-vdW-DF2": 8.8, "RPBE": 9.4}, "spread_in_decades": 0.3}]}]}, "notes": ["HSE06-D3(BJ)'s exact exchange is on VASP's coarser grid (PRECFOCK = Fast). "], "states": {"about": "All of these are r²SCAN+rVV10's, unless a key names another method. An atom's number is its place in the cell, and a bonded neighbour is any atom within about 1.3 times the sum of the covalent radii, which at a saddle can be a mere contact. Energies count from the surface before the step, with any arriving gas far away. An imaginary wavenumber is from DFT's curvature along a direction that the optimiser's model gave, so its size is roughly a lower limit. Stiff vibrations are the harmonic ones above 1300 cm⁻¹, of the atoms around the reacting bonds alone. A slab's gap and edges are those of the whole thin slab at its k-points, surface states and underside included, so they aren't the material's own. Those points omit Γ, so they can overstate even the slab's gap, and serve only to compare states. Where a molecule has no bound empty level, its LUMO is a state of its box. The dipole is the whole cell's, and is positive where its positive end is on top. Bader's charges are from VASP's smooth valence density, in basins that critic2 found, and in tests lay up to 0.23 e from those of our DFT code (about 6% of Si's, and 10% of H's). ", "in_order": [{"state": "the surface before the step", "is": "a minimum", "energy_eV": 0.0, "lengths_Å": {"Cl74–H73": 2.77, "P8–H73": 1.41, "Ga5–Cl74": 2.22}, "stiff_vibrations_per_cm": [2404], "bonded_neighbours_Å": {"Ga5": "Cl74 2.22, P2 2.36, P3 2.37, P17 2.39", "P8": "H73 1.41, Ga10 2.35, Ga11 2.36, Ga20 2.42", "H73": "P8 1.41", "Cl74": "Ga5 2.22"}, "bader_charges_e": {"Ga5": 1.03, "P8": -0.17, "H73": -0.37, "Cl74": -0.64}, "gap_eV": {"r²SCAN+rVV10": 1.82, "HSE06-D3(BJ)": 2.31}, "band_edges_from_the_vacuum_eV": {"r²SCAN+rVV10": {"highest_filled": -6.0, "lowest_empty": -4.18}, "HSE06-D3(BJ)": {"highest_filled": -6.26, "lowest_empty": -3.95}}, "dipole_e_Å": -0.43}, {"state": "the path's start", "is": "a minimum", "energy_eV": 0.0, "lengths_Å": {"Cl74–H73": 2.74, "P8–H73": 1.41, "Ga5–Cl74": 2.22}}, {"state": "the saddle", "is": "a saddle", "energy_eV": 1.04, "lengths_Å": {"Cl74–H73": 1.28, "P8–H73": 3.69, "Ga5–Cl74": 2.77}, "angles_deg": {"P8–H73–Cl74": 84, "Ga5–Cl74–H73": 91}, "stiff_vibrations_per_cm": [2903], "bonded_neighbours_Å": {"Ga5": "P3 2.32, P17 2.33, P2 2.33, Cl74 2.77", "P8": "Ga10 2.31, Ga11 2.31, Ga20 2.38", "H73": "Cl74 1.28", "Cl74": "H73 1.28, Ga5 2.77"}, "bader_charges_e": {"Ga5": 0.86, "P8": -0.78, "H73": 0.33, "Cl74": -0.29}, "gap_eV": {"r²SCAN+rVV10": 1.9, "HSE06-D3(BJ)": 2.37}, "dipole_e_Å": -0.03}, {"state": "the path's end", "is": "a minimum", "energy_eV": 1.02, "lengths_Å": {"Cl74–H73": 1.29, "P8–H73": 4.72, "Ga5–Cl74": 2.77}, "stiff_vibrations_per_cm": [2881], "bonded_neighbours_Å": {"Ga5": "P3 2.32, P17 2.32, P2 2.33, Cl74 2.77", "P8": "Ga11 2.31, Ga10 2.31, Ga20 2.38", "H73": "Cl74 1.29", "Cl74": "H73 1.29, Ga5 2.77"}, "bader_charges_e": {"Ga5": 0.85, "P8": -0.77, "H73": 0.33, "Cl74": -0.3}, "gap_eV": {"r²SCAN+rVV10": 1.91, "HSE06-D3(BJ)": 2.38}, "dipole_e_Å": 0.02}, {"state": "the surface after the step", "is": "a minimum", "bonded_neighbours_Å": {"Ga5": "P2 2.31, P3 2.31, P17 2.32", "P8": "Ga10 2.31, Ga11 2.31, Ga20 2.37"}, "bader_charges_e": {"Ga5": 0.8, "P8": -0.77}, "gap_eV": {"r²SCAN+rVV10": 1.88, "HSE06-D3(BJ)": 2.34}, "band_edges_from_the_vacuum_eV": {"r²SCAN+rVV10": {"highest_filled": -5.79, "lowest_empty": -3.92}, "HSE06-D3(BJ)": {"highest_filled": -6.03, "lowest_empty": -3.69}}, "dipole_e_Å": -0.24}, {"state": "the leaving gas", "is": "a molecule of HCl", "lengths_Å": {"Cl74–H73": 1.28}, "stiff_vibrations_per_cm": [2973], "bonded_neighbours_Å": {"H73": "Cl74 1.28", "Cl74": "H73 1.28"}, "bader_charges_e": {"H73": 0.29, "Cl74": -0.29}, "homo_lumo_gap_eV": {"r²SCAN+rVV10": 7.79, "HSE06-D3(BJ)": 8.31}}]}, "structures": {"about": "Positions in Å of the reacting groups and the atoms that hold them, with the vacuum along +z. The slab is periodic in its plane, so two bonded atoms may be printed a cell apart. The minima and saddles are r²SCAN+rVV10's.", "the path's start": "P2 3.84 1.09 15.18; P3 7.66 1.14 15.18; Ga5 5.73 2.50 14.96; P8 3.85 6.82 14.86; Ga10 1.74 7.82 14.55; Ga11 5.97 7.82 14.56; P17 5.78 3.96 13.08; Ga20 3.88 5.30 12.98; H73 3.87 5.93 15.95; Cl74 5.59 3.92 16.67", "the saddle": "P2 3.84 1.14 15.16; P3 7.70 1.13 15.16; Ga5 5.78 2.34 14.66; P8 3.83 6.59 15.16; Ga10 1.91 7.72 14.55; Ga11 5.76 7.71 14.57; P17 5.77 4.02 13.05; Ga20 3.85 5.38 13.11; H73 4.54 3.58 17.18; Cl74 5.77 3.88 16.96", "the path's end": "P2 3.85 1.14 15.16; P3 7.69 1.12 15.16; Ga5 5.78 2.34 14.65; P8 3.83 6.59 15.16; Ga10 1.91 7.72 14.56; Ga11 5.75 7.72 14.56; P17 5.77 4.02 13.04; Ga20 3.85 5.38 13.11; H73 5.32 2.81 17.57; Cl74 5.80 3.85 16.97"}, "notes_on_the_results": {"doubts": ["At the saddle none of the step's own bonds is clearly forming or breaking: each is either well beyond a bond's length or little changed by the unstable mode, in which H73 moves most. So it's either a very loose saddle or that of another motion on the way, such as a group's turning. Values that rest on it are this path's, and a better path may lie lower."]}, "run_times": ["relaxations with the learned potential PET-MAD and D3(BJ) (74 atoms): 25 s on 8 vCPUs (Intel Xeon).", "search for the step's paths with the learned potential PET-MAD and D3(BJ) (74 atoms): 695 s on 16 vCPUs (AMD EPYC).", "r²SCAN+rVV10 relaxation in VASP, with the learned potential PET-MAD choosing the steps, 3 runs (72 to 74 atoms): 631 to 1,113 s each on 32 vCPUs (AMD EPYC, Intel Xeon).", "r²SCAN+rVV10 single point in VASP, after a rough start in RPBE, 7 runs (72 to 74 atoms): 418 to 821 s each on 32 vCPUs (AMD EPYC, Intel Xeon).", "r²SCAN+rVV10 search for saddles and their ends in VASP, with the learned potential PET-MAD choosing the steps (74 atoms): 6,770 s on 32 vCPUs (Intel Xeon).", "r²SCAN+rVV10 relaxation of a molecule in VASP, with the learned potential PET-MAD choosing the steps (2 atoms): 109 s on 8 vCPUs (Intel Xeon).", "r²SCAN+rVV10 single point of a molecule in VASP, after a rough start in RPBE (2 atoms): 108 s on 8 vCPUs (Intel Xeon).", "rev-vdW-DF2 single point of a molecule in VASP, after a rough start in RPBE (2 atoms): 25 s on 8 vCPUs (AMD EPYC).", "RPBE single point of a molecule in VASP, after a rough start in RPBE (2 atoms): 15 s on 8 vCPUs (AMD EPYC).", "HSE06-D3(BJ) single point of a molecule in VASP, after a rough start in RPBE (2 atoms): 20 s on 8 vCPUs (AMD EPYC).", "rev-vdW-DF2 single point in VASP, after a rough start in RPBE, 4 runs (72 to 74 atoms): 234 to 298 s each on 32 vCPUs (AMD EPYC).", "RPBE single point in VASP, after a rough start in RPBE, 4 runs (72 to 74 atoms): 159 to 666 s each on 32 vCPUs (AMD EPYC, Intel Xeon).", "HSE06-D3(BJ) single point in VASP, after a rough start in RPBE, 4 runs (72 to 74 atoms): 1,335 to 2,266 s each on 32 vCPUs (AMD EPYC, Intel Xeon).", "r²SCAN+rVV10 force constants by finite differences in VASP, 4 runs (72 to 74 atoms): 6,275 to 15,938 s each on 32 vCPUs (AMD EPYC).", "r²SCAN+rVV10 force constants by finite differences in VASP (2 atoms): 313 s on 8 vCPUs (Intel Xeon)."]}